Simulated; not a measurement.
{"what": "The passage of one Sc atom through monolayer 1H-WSe₂ with one W vacancy.", "series": ["Metals through monolayer 1H-WSe₂ with one W vacancy (the metal changes)", "Sc through openings in monolayer 1H-WSe₂ (the opening changes)", "Sc through sheets with one metal vacancy (the sheet changes)"], "method": "Plane-wave PAW DFT in our DFT code, with a smooth cutoff about 450 eV, Gaussian smearing of 0.01 eV, a dipole correction and a search for lower electronic states at each minimum and top. Structures, and every value that names no other method, are from r²SCAN+rVV10 on Γ alone, at its own lattice constant. The values of HSE06+rVV10, rev-vdW-DF2, RPBE are single points at those structures, and not their own minima or saddles. HSE06's rVV10 has our DFT code's own fitted damping. RPBE has no dispersion. Each value under energies includes the change that r²SCAN+rVV10 gave on a Γ-centred 3×3 k-mesh. The periodic cell is neutral, with one guest, and the sheet free-standing, with no substrate, metal film or field. Energies are static, with no zero-point or thermal terms, and with collinear spin and no spin–orbit coupling.", "search": "The learned potential PET-MAD-S 1.6 proposed the structures: it dropped the atom on up to ten spots of each face (or of one, where they're alike) and put it at 16 random places in the sheet, all within 2.5 Å of the defect's middle, and relaxed 2 ways through, of which 1 had its minima relaxed in DFT. The minima and tops given here were then relaxed in r²SCAN+rVV10, with every atom free and the cell fixed, the tops by a climbing elastic band. The atom was also dropped into the widest channel in r²SCAN+rVV10 itself. The path is the lowest over all those hops, which may be joined through copies by symmetry. Hops that looked far lower than the highest weren't climbed. No path was tried on which the atom stays behind in place of one of the sheet's, so a lower route may exist.", "lab_check": "The barriers are unchecked, as we found no measured one for a metal's passage through a known opening. Against related measurements, mostly on supported sheets or bulk crystals, r²SCAN+rVV10 missed two of our marks. Taking a top under the free atom's energy plus 0.3 eV as passable, it gave 4 of 5 reported outcomes (3 of them inferred with DFT's help), but not the only one that was blocked, Au at bilayer silica. For K on graphene it gave a binding 46% (0.46 eV) stronger, and a height just over 7% lower, than those on graphite, against marks of 25% and 7%. It met our marks on 6 bond lengths in graphene's holes (1.2% off on average; 4 are EXAFS fits of N-doped carbon powders) and on adatoms' sites and magnetism (5 of 6 right, but not Co's site).", "known_errors": "The search can miss a lower path or minimum. A second one, with other random starts and twice the effort, moved 5 of 58 random cases' barriers by over 0.1 eV: one down by 0.4 eV (53%), and four up by 8 to 14%. Another learned potential led DFT to a barrier over 0.1 eV lower in 2 of 27 (by 4 to 5%), and to such a deeper minimum in 1 of 28 (by 7% of its binding). Cells about twice as large moved 10 barriers by 0.05 eV on average (1.5% of their mean, but 45% of the smallest), and their binding energies by up to 7%, though the cases that depend most on the k-mesh weren't among them. In 4 cases VASP, on the same structures, differed by up to 0.02 eV in the barrier (at most 8%) and up to 0.13 eV in the binding energy (29% of that one).", "definitions": "A minimum counts if the guest has pulled none of the sheet's atoms from its place and lies within 3.3 Å of the defect's axis, or else only where no other was found. A landing is the lowest such one that an atom dropped from that side relaxed into, which can lie within the sheet, or at which the proposed paths stopped at over 2.2 Å from the middle on that side, if the way from there has the same top. A barrier is the path's top over that landing, so it leaves out the energy to get away again afterwards. The binding energy is the free atom's and the empty sheet's, less that of the deepest minimum that counts, which needn't lie on the path. A height is over the sheet's middle plane, as that lies about the atom. The solid metal is hcp Sc.", "empty_sheet": {"cell": "W26Se54", "unstrained_lattice_constant_A": 3.299, "faces_are_alike": false, "widest_straight_channel_radius_to_the_nuclei_A": 1.87, "cell_moment_muB": {"r²SCAN+rVV10": 0.0, "HSE06+rVV10": 0.0, "rev-vdW-DF2": 0.0, "RPBE": 0.0}, "highest_filled_and_lowest_empty_level_from_the_upper_vacuum_eV": {"r²SCAN+rVV10": [-5.15, -4.73], "HSE06+rVV10": [-5.41, -4.64]}, "about": "This is the lowest form that was found from starts near the plain cut. One whose atoms have hopped to other sites could be lower.", "largest_move_as_the_opening_relaxed_A": 0.28}, "free_atom_moment_muB": {"r²SCAN+rVV10": 1.0, "HSE06+rVV10": 1.0, "rev-vdW-DF2": 1.0, "RPBE": 1.0}, "outcome": "A trap lies on the path, out of which the atom has to climb about 4.7 eV in r²SCAN+rVV10, more than the barrier from above. On the way from below the atom meets a trap, out of which it has to climb about 4.7 eV in r²SCAN+rVV10, more than the barrier from that side. A negative barrier means that those single points put the top's structure under the landing's, so that they show no barrier at that structure. In r²SCAN+rVV10 the opening holds the atom 8.8 eV more tightly than the perfect sheet does, so getting away costs more than passing.", "energies": {"barrier_from_above_eV": {"r²SCAN+rVV10": 0.01, "HSE06+rVV10": -0.06, "rev-vdW-DF2": 0.03, "RPBE": 0.02}, "barrier_from_below_eV": {"r²SCAN+rVV10": 0.01, "HSE06+rVV10": -0.06, "rev-vdW-DF2": 0.03, "RPBE": 0.02}, "binding_energy_eV": {"r²SCAN+rVV10": 10.37, "HSE06+rVV10": 10.64, "rev-vdW-DF2": 9.71, "RPBE": 8.96}, "top_over_the_free_atom_eV": {"r²SCAN+rVV10": -5.71, "HSE06+rVV10": -5.74, "rev-vdW-DF2": -5.2, "RPBE": -4.54}, "top_over_the_deepest_minimum_eV": {"r²SCAN+rVV10": 4.66, "HSE06+rVV10": 4.91, "rev-vdW-DF2": 4.51, "RPBE": 4.43}, "deepest_minimum_over_the_solid_metal_eV": {"r²SCAN+rVV10": -6.17}, "top_over_the_solid_metal_eV": {"r²SCAN+rVV10": -1.51}, "deepest_minimum_over_an_adatom_on_the_perfect_sheet_eV": {"r²SCAN+rVV10": -8.79, "HSE06+rVV10": -9.46, "rev-vdW-DF2": -8.22, "RPBE": -8.06}, "top_over_an_adatom_on_the_perfect_sheet_eV": {"r²SCAN+rVV10": -4.13, "HSE06+rVV10": -4.56, "rev-vdW-DF2": -3.71, "RPBE": -3.63}}, "agreement": {"barrier_from_above": "The 4 functionals span 0.09 eV, and differ in sign.", "binding_energy": "The 4 functionals span 1.68 eV (16% of r²SCAN+rVV10's value), and agree on the sign.", "top_over_the_free_atom": "The 4 functionals span 1.20 eV (21% of r²SCAN+rVV10's value), and agree on the sign."}, "landing_from_above": {"height_A": 2.64, "nearest_neighbours_A": {"Se": [2.44, 2.44, 2.44]}, "guest_hirshfeld_moment_muB": 0.07, "guest_bader_charge_e": 1.63, "largest_move_of_a_sheet_atom_A": 0.54, "cell_moment_muB": {"r²SCAN+rVV10": 3.0, "HSE06+rVV10": 3.0, "rev-vdW-DF2": 3.0, "RPBE": 3.0}, "highest_filled_and_lowest_empty_level_from_the_upper_vacuum_eV": {"r²SCAN+rVV10": [-4.44, -3.96], "HSE06+rVV10": [-4.68, -3.82]}}, "landing_from_below": {"height_A": -2.65, "nearest_neighbours_A": {"Se": [2.44, 2.44, 2.44]}, "guest_hirshfeld_moment_muB": 0.07, "guest_bader_charge_e": 1.63, "largest_move_of_a_sheet_atom_A": 0.66, "cell_moment_muB": {"r²SCAN+rVV10": 3.0, "HSE06+rVV10": 3.0, "rev-vdW-DF2": 3.0, "RPBE": 3.0}, "highest_filled_and_lowest_empty_level_from_the_upper_vacuum_eV": {"r²SCAN+rVV10": [-4.98, -4.5], "HSE06+rVV10": [-5.23, -4.38]}}, "deepest_minimum": {"height_A": -0.0, "nearest_neighbours_A": {"Se": [2.63, 2.63, 2.63, 2.63, 2.63, 2.63], "W": [3.39, 3.39, 3.39, 3.39, 3.39, 3.39]}, "guest_hirshfeld_moment_muB": 0.24, "guest_bader_charge_e": 1.63, "largest_move_of_a_sheet_atom_A": 0.35, "cell_moment_muB": {"r²SCAN+rVV10": 3.0, "HSE06+rVV10": 3.0, "rev-vdW-DF2": 3.0, "RPBE": 3.0}, "about_the_moments": "On the finer k-mesh r²SCAN+rVV10 gives the cell 1.0 μB, so these moments, and the splitting of any levels, come partly from the coarser one.", "highest_filled_and_lowest_empty_level_from_the_upper_vacuum_eV": {"r²SCAN+rVV10": [-5.31, -4.88], "HSE06+rVV10": [-5.54, -4.76]}}, "top_of_the_path": {"height_A": 2.43, "nearest_neighbours_A": {"Se": [2.43, 2.43, 2.43]}, "guest_hirshfeld_moment_muB": 0.08, "guest_bader_charge_e": 1.66, "largest_move_of_a_sheet_atom_A": 0.62, "cell_moment_muB": {"r²SCAN+rVV10": 3.0, "HSE06+rVV10": 3.0, "rev-vdW-DF2": 3.0, "RPBE": 3.0}, "highest_filled_and_lowest_empty_level_from_the_upper_vacuum_eV": {"r²SCAN+rVV10": [-4.51, -4.03], "HSE06+rVV10": [-4.75, -3.9]}, "energy_of_bending_the_sheet_alone_eV": 0.97}, "path": {"about": "From above to below, in r²SCAN+rVV10, without the finer mesh. Energies count from the landing from above, and the images' include the smearing's entropy.", "steps": [{"minimum_eV": 0.0, "height_A": 2.64, "nearest_neighbours_A": {"Se": [2.44, 2.44, 2.44]}}, {"hop": "climbed", "top_eV": 0.01, "images_height_A": [2.64, 2.43, 1.59, 0.72, 0.21, -0.0], "images_eV": [0.0, 0.01, -0.77, -3.34, -4.46, -4.7], "images_cell_moment_muB": [3.0, 3.0, 3.0, 3.0, 3.0, 3.0]}, {"minimum_eV": -4.7, "height_A": -0.0, "nearest_neighbours_A": {"Se": [2.63, 2.63, 2.63, 2.63, 2.63, 2.63], "W": [3.39, 3.39, 3.39, 3.39, 3.39, 3.39]}}, {"hop": "climbed", "top_eV": 0.01, "images_height_A": [-0.0, -0.22, -0.63, -1.59, -2.43, -2.65], "images_eV": [-4.7, -4.45, -3.57, -0.77, 0.01, 0.0], "images_cell_moment_muB": [3.0, 3.0, 3.0, 3.0, 3.0, 3.0]}, {"minimum_eV": 0.0, "height_A": -2.65, "nearest_neighbours_A": {"Se": [2.44, 2.44, 2.44]}}], "crosses_this_far_from_the_axis_A": 0.0}, "structures": {"about": "Cartesian positions in Å, from r²SCAN+rVV10, of the guest and of 24 of the sheet's atoms about its way.", "cell": [[14.846, 8.572, 0.0], [-14.846, 8.572, 0.0], [0.0, 0.0, 17.0]], "empty": ["W 3.34 -0.06 0.00", "Se 5.00 -0.96 -1.69", "Se -3.28 1.87 1.69", "Se -3.23 1.89 -1.60", "Se 1.62 -0.92 1.52", "Se 1.77 -1.02 -1.77", "W -1.61 2.90 0.11", "Se 0.00 2.09 1.87", "Se 0.00 1.78 -1.42", "Se -1.64 4.77 -1.61", "W 1.61 2.90 0.11", "Se 3.28 1.87 1.69", "Se 3.23 1.90 -1.60", "Se 1.64 4.77 -1.61", "W -1.73 -2.85 -0.11", "Se 0.00 -3.72 1.54", "Se 0.00 -3.79 -1.74", "W 1.73 -2.85 -0.12", "Se 3.31 -3.81 1.62", "Se -3.31 -3.81 1.62", "Se -4.99 -0.96 -1.69", "W -3.34 -0.06 0.00", "Se -1.63 -0.92 1.52", "Se -1.76 -1.02 -1.76"], "landing_from_above": ["Sc 0.00 0.00 2.81", "W 3.40 -0.03 0.05", "Se 4.95 -0.96 -1.68", "Se -3.33 1.92 1.68", "Se -3.26 1.88 -1.62", "Se 1.95 -1.13 1.88", "Se 1.60 -0.93 -1.41", "W -1.68 2.95 0.05", "Se 0.00 2.25 1.88", "Se 0.00 1.85 -1.41", "Se -1.65 4.77 -1.68", "W 1.68 2.95 0.05", "Se 3.33 1.92 1.68", "Se 3.26 1.88 -1.62", "Se 1.65 4.77 -1.68", "W -1.72 -2.93 0.05", "Se 0.00 -3.84 1.68", "Se 0.00 -3.76 -1.62", "W 1.72 -2.93 0.05", "Se 3.38 -3.90 1.68", "Se -3.38 -3.90 1.68", "Se -4.95 -0.96 -1.68", "W -3.40 -0.03 0.05", "Se -1.95 -1.13 1.89", "Se -1.60 -0.92 -1.40"], "landing_from_below": ["Sc 0.00 0.00 -2.81", "W 3.40 -0.03 -0.06", "Se 5.07 -0.98 -1.68", "Se -3.26 1.88 1.62", "Se -3.33 1.92 -1.68", "Se 1.60 -0.92 1.40", "Se 1.96 -1.13 -1.89", "W -1.68 2.95 -0.05", "Se 0.00 1.85 1.41", "Se 0.00 2.25 -1.88", "Se -1.68 4.88 -1.68", "W 1.68 2.95 -0.05", "Se 3.26 1.88 1.62", "Se 3.33 1.92 -1.68", "Se 1.68 4.88 -1.68", "W -1.72 -2.93 -0.05", "Se 0.00 -3.76 1.62", "Se 0.00 -3.84 -1.68", "W 1.72 -2.93 -0.06", "Se 3.31 -3.81 1.68", "Se -3.31 -3.81 1.68", "Se -5.06 -0.98 -1.68", "W -3.40 -0.02 -0.05", "Se -1.60 -0.92 1.41", "Se -1.95 -1.13 -1.88"], "deepest_minimum": ["Sc 0.00 0.00 0.00", "W 3.39 -0.05 0.00", "Se 5.01 -0.98 -1.68", "Se -3.28 1.90 1.64", "Se -3.28 1.90 -1.64", "Se 1.75 -1.01 1.68", "Se 1.75 -1.01 -1.68", "W -1.66 2.96 0.00", "Se 0.00 2.02 1.68", "Se 0.00 2.02 -1.68", "Se -1.66 4.82 -1.68", "W 1.66 2.96 0.00", "Se 3.28 1.90 1.64", "Se 3.28 1.90 -1.64", "Se 1.66 4.82 -1.68", "W -1.74 -2.92 0.00", "Se 0.00 -3.79 1.64", "Se 0.00 -3.79 -1.64", "W 1.74 -2.92 0.00", "Se 3.35 -3.85 1.68", "Se -3.35 -3.85 1.68", "Se -5.01 -0.98 -1.68", "W -3.39 -0.05 0.00", "Se -1.75 -1.01 1.68", "Se -1.75 -1.01 -1.68"], "top_of_the_path": ["Sc 0.00 0.00 2.61", "W 3.41 -0.03 0.07", "Se 4.95 -0.96 -1.67", "Se -3.33 1.92 1.69", "Se -3.25 1.87 -1.61", "Se 2.02 -1.17 1.93", "Se 1.60 -0.92 -1.38", "W -1.68 2.96 0.07", "Se 0.00 2.33 1.93", "Se 0.00 1.85 -1.38", "Se -1.65 4.77 -1.67", "W 1.68 2.96 0.07", "Se 3.33 1.92 1.69", "Se 3.25 1.87 -1.61", "Se 1.65 4.77 -1.67", "W -1.73 -2.93 0.07", "Se 0.00 -3.85 1.69", "Se 0.00 -3.75 -1.61", "W 1.73 -2.93 0.07", "Se 3.40 -3.91 1.68", "Se -3.40 -3.91 1.68", "Se -4.95 -0.96 -1.67", "W -3.41 -0.03 0.07", "Se -2.02 -1.17 1.93", "Se -1.60 -0.92 -1.38"]}, "run_times": ["relaxation with r²SCAN+rVV10 in our DFT code (3 atoms): 8 s on 8 vCPUs (AMD EPYC).", "starting structures, relaxed by the learned potential PET-MAD-S 1.6 (80 atoms): 45 s on 4 vCPUs (AMD EPYC).", "r²SCAN+rVV10 relaxations in our DFT code, with searches for lower electronic states, 27 runs (80 to 81 atoms): 159 to 5,877 s each on 16 vCPUs (AMD EPYC, Intel Xeon).", "a search for resting places and paths, by the learned potential PET-MAD-S 1.6 (81 atoms): 209 s on 8 vCPUs (Intel Xeon).", "r²SCAN+rVV10 climbing elastic band in our DFT code, with a search for lower electronic states at its top, 2 runs (81 atoms): 1,026 to 1,393 s each on 16 vCPUs (AMD EPYC, Intel Xeon).", "single points in our DFT code, with searches for lower electronic states, by r²SCAN+rVV10, rev-vdW-DF2, RPBE, 6 runs (1 to 81 atoms): 42 to 3,084 s each on 16 vCPUs (AMD EPYC, Intel Xeon).", "HSE06+rVV10 single point in our DFT code, started from r²SCAN+rVV10's, with searches for lower electronic states, 4 runs (81 atoms): 59 to 82 s each on one H100.", "single points in our DFT code, with searches for lower electronic states, by r²SCAN+rVV10 (80 atoms): 179 s on 16 vCPUs (AMD EPYC).", "HSE06+rVV10 single point in our DFT code, started from r²SCAN+rVV10's, with searches for lower electronic states, 2 runs (1 to 80 atoms): 17 to 51 s each on one H200.", "r²SCAN+rVV10 relaxation of the solid metal in our DFT code (2 atoms): 19 s on 8 vCPUs (AMD EPYC)."]}